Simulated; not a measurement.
{"title": "HCl replacing H on (*O)₃SiH, on α-cristobalite SiO₂(101) with 4.9 Si–H per nm²", "sort": "exchange of an end group", "process": "chemical etching, by neutral molecules or atoms in a vacuum, with no ions, light or solvent", "equation": "(*O)₃SiH + HCl(g) → (*O)₃SiCl + H₂(g)", "notation": "A star marks an atom that is bound to the rest of the solid, a dot a dangling bond, and (g) one molecule or atom in the gas.", "surface": "α-cristobalite SiO₂(101) with 4.9 Si–H per nm².", "molecules": ["HCl, hydrogen chloride"], "series": [{"series": "A molecule breaks one of a surface atom's bonds (the proton's relay: none; the surface: α-cristobalite SiO₂(101) with 4.9 Si–H per nm²; the site: 1; the bond: to H; the atom's end groups: H; the atom's bonds to the solid: 3)", "what_changes": "the etchant", "here": "HCl"}, {"series": "A molecule breaks one of a surface atom's bonds (the etchant: HCl; the proton's relay: none; the atom's end groups: H; the atom's bonds to the solid: 3; the kind of bond: an end group's)", "what_changes": "the surface and its site", "here": "α-cristobalite SiO₂(101) with 4.9 Si–H per nm²; site 1; (*O)₃SiH; bond to H"}], "method": {"slab": "The slab was cut from the bulk crystal, with two sheets of tetrahedra. Its lowest layers are held at the bulk's places, and their cut bonds are capped with H. Its top was annealed with the learned potential PET-MAD-S 1.6, and r²SCAN+rVV10 then chose among several forms. For this record DFT relaxed all but the 40 held atoms of the slab's 104 (Si₃₂H₁₆O₅₆), in a periodic cell of 12.86 by 12.86 Å at 99° (1.63 nm²) that is 22.5 Å high. The cell's sides and the held atoms' places were set beforehand, with our DFT code, another plane-wave PAW code.", "dft": "Plane-wave PAW DFT in VASP 6.6.1, with a cutoff of 500 eV, the Γ point alone, Gaussian smearing of 0.01 eV and a dipole correction. Each gas is one molecule in a box, at the same cutoff. The PAW datasets are VASP's Cl_h, H_GW, O_GW_new and Si, whose projectors are applied in real space on slabs. Structures were converged on r²SCAN+rVV10's own forces, to 0.03 eV/Å unless a doubt says otherwise, by our optimiser, in which a learned potential only chooses the next point. Each energy is then a single point from a fresh start, with its total moment held at a whole number. Where a closed shell on a slab had orbitals that polarise easily, or a narrow gap, a start with opposed moments was tried too, and a triplet if that won, if the gap was narrow or, in r²SCAN+rVV10, if one atom had filled and empty levels close together. A molecule with a small gap was tried at other total moments. Other methods began from r²SCAN+rVV10's moments, and on a slab kept an open shell's total. The lowest state is given, and that search can miss a lower one. The values in HSE06-D3(BJ), rev-vdW-DF2 and RPBE are such single points on r²SCAN+rVV10's structures, and not those methods' own minima or saddles. RPBE has no dispersion term, so can put a state that dispersion binds, as it does a large adsorbed molecule, far too high. Short launches in RPBE start each run, seed its spins, and print the charges of r²SCAN+rVV10's orbitals, which they then hold still. Their energies and forces, of which VASP can warn, aren't used. HSE06's exact exchange is on VASP's coarser grid (PRECFOCK = Fast), which by an estimate puts about 1% of such cases off by 0.02 to 0.05 eV, or over 10% of a small value.", "search": "Paths were searched with the potential PET-MAD (PET-MAD-S 1.6, learned from r²SCAN without spin), with D3(BJ) added. From 1 choice of reacting atoms it relaxed 112 poses with the bonds half made, tried to climb from 18 of them to saddles, and drove the bonds from 10 other starts, and found 28 paths, repeats included. 5 of the lowest paths were then tried in DFT. The record gives one that runs downhill from the gas if there is one, and otherwise the lowest, preferring those without side reactions. Each saddle has a negative curvature in DFT, and was followed down on both sides. A lower path, or another reaction altogether, may exist. Any barrier between the gas and the path's start wasn't searched for in DFT. Beside those counts, a second search from 36 new starts, with another learned potential, offered DFT two further paths. The lowest product was also sought by a second search, from new starts.", "clusters": "A value “on a cluster” is the slab's in HSE06-D3(BJ), plus the named method's less HSE06-D3(BJ)'s on H5ClO3Si, which is cut from each structure around the reacting atoms, with H on its 3 cut bonds. A gas is its own cluster. Those runs are PySCF's, all-electron and scalar-relativistic (X2C), with density fitting and no counterpoise correction. The functionals are in x2c-TZVPPall with added diffuse functions, and the VV10 and rVV10 terms are evaluated on densities that were converged without them. CCSD(T) is on restricted Hartree–Fock orbitals in x2c-TZVPPall, with a frozen core, and without the empty natural orbitals that MP2 and HSE06 hardly fill. MP2 adds those orbitals and the step to x2c-QZVPPall with diffuse functions, without extrapolating. Whatever the cluster leaves out, such as most of a molecule's binding by dispersion, stays the hybrid's. As a test of the cut, the change from r²SCAN+rVV10 to HSE06-D3(BJ) in the barrier differs by 0.02 eV between cluster and slab, or 1% of that value. In six steps of deposition, ωB97M-V's values on a cluster lay a mean 0.07 eV (6%) from its values on the whole slab in our DFT code, mostly binding more, and 0.19 eV (25%) for one adsorption.", "zero_point_terms": "They are harmonic, from the vibrations of 7 atoms at and around the reacting bonds, with all the others held. DFT's are from central differences of 0.03 Å, which soften the turning of an X–H, so that a free H₂'s or HF's reads up to about 200i cm⁻¹. "}, "known_errors": ["Where 17 saddles from the same search were set against experiments, mostly for small molecules on silicon and metals, r²SCAN+rVV10's energy from the gas was off by 0.38 eV on average (70% of their mean size), and too low in 16. Against seven measured activation energies of eliminations from silanes, halodisilanes and germanes in the gas, r²SCAN+rVV10 with zero-point terms was off by 0.18 eV on average (8%), and missed our mark on the changes between like reactions (0.28 eV off, or about 100% of their mean size). On those molecules ωB97M-V (7%) and CCSD(T) (5%) met our marks. The highest step of one atom's removal didn't predict the measured activation energies of eight whole etches of Si and SiO₂, and missed our mark. Three of those, all by halogens or their atoms, had a stage for which no path to a stable product was found, and the other five were off by 0.8 eV on average (about 80%). These checks, and any counts of repeated searches, are from calculations in our DFT code, another code. The quickest 26 of 28 steps that were searched afresh in both codes had the same sort of outcome, though in one a search found only a part of the path. Their r²SCAN+rVV10 barriers and other energies differed by a mean 0.018 eV (under 2%), and by at most 0.05 eV but for two reaction energies (0.13 and 0.28 eV), whose searches probably found different products. The other 2 weren't compared.", "In a random 44 steps with a whole barrier, a harder search from another seed moved that by a mean 0.04 eV (3%), and lowered no highest saddle by over 0.05 eV, but in two it found only a barrier 0.3 or 0.5 eV (5 or 48%) higher. Of eight with a partial or stray path, it lowered one by 1.05 eV (75% of those barriers' mean). Of 11 with no barrier, it gave a saddle in one. ", "Energies are electronic ones, extrapolated to no smearing, with no zero-point, thermal or entropy terms and no spin–orbit coupling. They hold for this slab and coverage, and the slab's size wasn't varied for this case."], "reacting_bonds": {"mechanism_searched": "The reacting Si atom gains Cl, and the H atom from which it parts gains H.", "site_and_mechanism": "directly", "bonds_to_form": ["Si81–Cl105", "H101–H106"], "bonds_to_break": ["Cl105–H106", "Si81–H101"]}, "outcome": "One saddle was found on the path.", "values": [{"quantity": "barrier", "definition": "The energy of the saddle less that of the adsorbed complex. The path itself starts 0.16 eV above the latter, and no barrier between those two was calculated.", "eV": {"r²SCAN+rVV10": 1.7, "CCSD(T) on a cluster": 2.03, "HSE06-D3(BJ)": 1.78, "rev-vdW-DF2": 1.7, "RPBE": 1.85, "ωB97M-V on a cluster": 1.92}, "agreement": "The slab's 3 methods with dispersion span 0.08 eV, or 5% of r²SCAN+rVV10's value.", "zero_point_term_to_add_eV": {"r²SCAN+rVV10": -0.03}}, {"quantity": "saddle's energy from the gas", "definition": "The energy of the saddle less that of the reactants apart. It's negative where the saddle lies below the gas's level.", "eV": {"r²SCAN+rVV10": 1.43, "CCSD(T) on a cluster": 1.81, "HSE06-D3(BJ)": 1.51, "rev-vdW-DF2": 1.45, "RPBE": 1.92, "ωB97M-V on a cluster": 1.69}, "agreement": "The slab's 3 methods with dispersion agree on the sign, and span 0.08 eV, or 6% of r²SCAN+rVV10's value. RPBE, without dispersion, has the same sign as r²SCAN+rVV10.", "zero_point_term_to_add_eV": {"r²SCAN+rVV10": 0.01}}, {"quantity": "reverse barrier", "definition": "The energy of the saddle less that of the path's end.", "eV": {"r²SCAN+rVV10": 2.45, "CCSD(T) on a cluster": 2.78, "HSE06-D3(BJ)": 2.49, "rev-vdW-DF2": 2.42, "RPBE": 2.57, "ωB97M-V on a cluster": 2.68}, "agreement": "The slab's 3 methods with dispersion span 0.07 eV, or 3% of r²SCAN+rVV10's value.", "zero_point_term_to_add_eV": {"r²SCAN+rVV10": 0.08}}, {"quantity": "largest rise", "definition": "Each method's own largest rise from one state to a later one, between the reactants and the products, among the states that it calculated. In r²SCAN+rVV10 it's from the adsorbed complex to the saddle.", "eV": {"r²SCAN+rVV10": 1.7, "CCSD(T) on a cluster": 2.03, "HSE06-D3(BJ)": 1.78, "rev-vdW-DF2": 1.7, "RPBE": 1.92, "ωB97M-V on a cluster": 1.92}, "agreement": "The slab's 3 methods with dispersion span 0.08 eV, or 5% of r²SCAN+rVV10's value.", "zero_point_term_to_add_eV": {"r²SCAN+rVV10": -0.03}}, {"quantity": "adsorption energy", "definition": "The energy of the adsorbed complex less that of the reactants apart. It's negative where the gas binds, before it reacts. Only places near the reacting sites were searched.", "eV": {"r²SCAN+rVV10": -0.27, "CCSD(T) on a cluster": -0.23, "HSE06-D3(BJ)": -0.26, "rev-vdW-DF2": -0.25, "RPBE": 0.07, "ωB97M-V on a cluster": -0.23}, "agreement": "The slab's 3 methods with dispersion agree on the sign, and span 0.02 eV, or 7% of r²SCAN+rVV10's value. RPBE, without dispersion, has the opposite sign to r²SCAN+rVV10.", "zero_point_term_to_add_eV": {"r²SCAN+rVV10": 0.04}}, {"quantity": "reaction energy", "definition": "The energy of the products apart less that of the reactants apart. It's negative where the step releases energy. The surface after was relaxed from this path's end, and may not be in its lowest form.", "eV": {"r²SCAN+rVV10": -0.96, "CCSD(T) on a cluster": -0.9, "HSE06-D3(BJ)": -0.9, "rev-vdW-DF2": -0.9, "RPBE": -0.7, "ωB97M-V on a cluster": -0.92}, "agreement": "The slab's 3 methods with dispersion agree on the sign, and span 0.06 eV, or 6% of r²SCAN+rVV10's value. RPBE, without dispersion, has the same sign as r²SCAN+rVV10.", "zero_point_term_to_add_eV": {"r²SCAN+rVV10": -0.11}}, {"quantity": "reaction energy before anything leaves", "definition": "The energy of the path's end less that of the reactants apart.", "eV": {"r²SCAN+rVV10": -1.02, "CCSD(T) on a cluster": -0.97, "HSE06-D3(BJ)": -0.98, "rev-vdW-DF2": -0.97, "RPBE": -0.65, "ωB97M-V on a cluster": -0.99}, "agreement": "The slab's 3 methods with dispersion agree on the sign, and span 0.05 eV, or 5% of r²SCAN+rVV10's value. RPBE, without dispersion, has the same sign as r²SCAN+rVV10.", "zero_point_term_to_add_eV": {"r²SCAN+rVV10": -0.07}}, {"quantity": "desorption energy of what leaves", "definition": "The energy of the products apart less that of the path's end. It includes the surface's relaxation afterwards, and no barrier to it was searched for.", "eV": {"r²SCAN+rVV10": 0.06, "CCSD(T) on a cluster": 0.07, "HSE06-D3(BJ)": 0.08, "rev-vdW-DF2": 0.07, "RPBE": -0.05, "ωB97M-V on a cluster": 0.08}, "agreement": "The slab's 3 methods with dispersion agree on the sign, and span 0.02 eV. RPBE, without dispersion, has the opposite sign to r²SCAN+rVV10.", "zero_point_term_to_add_eV": {"r²SCAN+rVV10": -0.03}}], "rate_constants": {"about": "log₁₀ of rates in s⁻¹ over one saddle at one site, by harmonic transition-state theory. Each takes its method's energies, and r²SCAN+rVV10's quantum vibrations of the atoms that the zero-point terms cover, with those under 50 cm⁻¹ raised to that. The spread is that of the methods with dispersion. It isn't the whole error, since tunnelling, other paths, anharmonic motion and the other atoms' entropy are left out. None is given where a barrier is too low for the theory, or from a molecule that the method binds by under 3kT. They haven't been checked against measurements, and aren't rates of growth or etching.", "tables": [{"of": "From the gas over the saddle. It's for a free site and an ideal gas at 1 Torr, and holds while adsorbed molecules mostly desorb again. None is given where they would mostly fill the site.", "rates": [{"celsius": 25, "log10_per_second": {"r²SCAN+rVV10": -21.6, "CCSD(T) on a cluster": -27.9, "HSE06-D3(BJ)": -23.0, "rev-vdW-DF2": -21.9, "RPBE": -29.8, "ωB97M-V on a cluster": -26.0}, "spread_in_decades": 6.3}, {"celsius": 250, "log10_per_second": {"r²SCAN+rVV10": -11.2, "CCSD(T) on a cluster": -14.8, "HSE06-D3(BJ)": -12.0, "rev-vdW-DF2": -11.4, "RPBE": -15.9, "ωB97M-V on a cluster": -13.7}, "spread_in_decades": 3.6}, {"celsius": 600, "log10_per_second": {"r²SCAN+rVV10": -5.5, "CCSD(T) on a cluster": -7.7, "HSE06-D3(BJ)": -6.0, "rev-vdW-DF2": -5.6, "RPBE": -8.3, "ωB97M-V on a cluster": -7.0}, "spread_in_decades": 2.2}]}, {"of": "From the adsorbed complex over the saddle. The molecule can desorb instead, so this doesn't rank gases by how readily they react.", "rates": [{"celsius": 25, "log10_per_second": {"r²SCAN+rVV10": -16.2, "CCSD(T) on a cluster": -21.8, "HSE06-D3(BJ)": -17.6, "rev-vdW-DF2": -16.2, "RPBE": null, "ωB97M-V on a cluster": -20.0}, "spread_in_decades": 5.6}, {"celsius": 250, "log10_per_second": {"r²SCAN+rVV10": -4.2, "CCSD(T) on a cluster": -7.4, "HSE06-D3(BJ)": -5.0, "rev-vdW-DF2": -4.2, "RPBE": null, "ωB97M-V on a cluster": -6.4}, "spread_in_decades": 3.2}, {"celsius": 600, "log10_per_second": {"r²SCAN+rVV10": 2.2, "CCSD(T) on a cluster": null, "HSE06-D3(BJ)": null, "rev-vdW-DF2": null, "RPBE": null, "ωB97M-V on a cluster": null}}]}]}, "notes": ["A separate search over sites and conformers found no product of this equation alone that lies more than 0.05 eV below this path's."], "states": {"about": "All of these are r²SCAN+rVV10's, unless a key names another method. An atom's number is its place in the cell, and a bonded neighbour is any atom within about 1.3 times the sum of the covalent radii, which at a saddle can be a mere contact. Energies count from the surface before the step, with any arriving gas far away. An imaginary wavenumber is from DFT's curvature along a direction that the optimiser's model gave, so its size is roughly a lower limit. Stiff vibrations are the harmonic ones above 1300 cm⁻¹, of the atoms around the reacting bonds alone. A slab's gap and edges are those of the whole thin slab at its k-points, surface states and underside included, so they aren't the material's own. Where a molecule has no bound empty level, its LUMO is a state of its box. The dipole is the whole cell's, and is positive where its positive end is on top. Bader's charges are from VASP's smooth valence density, in basins that critic2 found, and in tests lay up to 0.23 e from those of our DFT code (about 6% of Si's, and 10% of H's). ", "in_order": [{"state": "the surface before the step", "is": "a minimum", "lengths_Å": {"Si81–H101": 1.47}, "stiff_vibrations_per_cm": [2307], "bonded_neighbours_Å": {"Si81": "H101 1.47, O85 1.62, O78 1.62, O57 1.63", "H101": "Si81 1.47"}, "bader_charges_e": {"Si81": 3.11, "H101": -0.65}, "gap_eV": {"r²SCAN+rVV10": 7.39, "HSE06-D3(BJ)": 8.43}, "band_edges_from_the_vacuum_eV": {"r²SCAN+rVV10": {"highest_filled": -8.13, "lowest_empty": -0.74}, "HSE06-D3(BJ)": {"highest_filled": -8.94, "lowest_empty": -0.51}}, "dipole_e_Å": 0.07}, {"state": "the arriving gas", "is": "a molecule of HCl", "lengths_Å": {"Cl105–H106": 1.28}, "stiff_vibrations_per_cm": [2979], "bonded_neighbours_Å": {"Cl105": "H106 1.28", "H106": "Cl105 1.28"}, "bader_charges_e": {"Cl105": -0.3, "H106": 0.3}, "homo_lumo_gap_eV": {"r²SCAN+rVV10": 7.79, "HSE06-D3(BJ)": 8.3}}, {"state": "the adsorbed complex", "is": "a minimum off the path, the lowest that was found with the gas whole, which may lie at another site", "energy_eV": -0.27, "lengths_Å": {"Cl105–H106": 1.29, "H106–O85": 1.99, "H106–Si81": 2.91}, "stiff_vibrations_per_cm": [2310, 2782], "bonded_neighbours_Å": {"Si81": "H101 1.47, O78 1.62, O57 1.62, O85 1.63", "O85": "Si61 1.63, Si81 1.63", "Cl105": "H106 1.29", "H106": "Cl105 1.29"}, "bader_charges_e": {"Si81": 3.1, "O85": -1.62, "Cl105": -0.33, "H106": 0.31, "sum over the atoms from the gas": -0.02}, "gap_eV": {"r²SCAN+rVV10": 7.2, "HSE06-D3(BJ)": 8.21}, "dipole_e_Å": -0.11}, {"state": "the path's start", "is": "a minimum", "energy_eV": -0.11, "lengths_Å": {"Si81–Cl105": 4.57, "H101–H106": 2.06, "Cl105–H106": 1.28, "Si81–H101": 1.47}}, {"state": "the saddle", "is": "a saddle", "energy_eV": 1.43, "lengths_Å": {"Si81–Cl105": 2.63, "H101–H106": 0.93, "Cl105–H106": 1.63, "Si81–H101": 1.66}, "angles_deg": {"H106–Cl105–Si81": 43, "H101–Si81–Cl105": 68, "Cl105–H106–H101": 164, "Si81–H101–H106": 84}, "imaginary_wavenumber_per_cm": 723, "stiff_vibrations_per_cm": [1580, 2275], "bonded_neighbours_Å": {"Si81": "O78 1.60, O57 1.61, O85 1.62, H101 1.66, H106 1.82, Cl105 2.63", "H101": "H106 0.93, Si81 1.66", "Cl105": "H106 1.63, Si81 2.63", "H106": "H101 0.93, Cl105 1.63, Si81 1.82"}, "bader_charges_e": {"Si81": 3.16, "H101": -0.43, "Cl105": -0.61, "H106": 0.28}, "gap_eV": {"r²SCAN+rVV10": 5.93, "HSE06-D3(BJ)": 6.73}, "dipole_e_Å": -0.04}, {"state": "the path's end", "is": "a minimum", "energy_eV": -1.02, "lengths_Å": {"Si81–Cl105": 2.03, "H101–H106": 0.75, "Cl105–H106": 3.5, "Si81–H101": 3.54}, "stiff_vibrations_per_cm": [4348], "bonded_neighbours_Å": {"Si81": "O85 1.61, O78 1.61, O57 1.61, Cl105 2.03", "H101": "H106 0.75", "Cl105": "Si81 2.03", "H106": "H101 0.75"}, "bader_charges_e": {"Si81": 3.18, "H101": 0.03, "Cl105": -0.76, "H106": -0.03}, "gap_eV": {"r²SCAN+rVV10": 7.34, "HSE06-D3(BJ)": 8.44}, "dipole_e_Å": -0.04}, {"state": "the surface after the step", "is": "a minimum", "lengths_Å": {"Si81–Cl105": 2.03}, "bonded_neighbours_Å": {"Si81": "O85 1.61, O78 1.61, O57 1.61, Cl105 2.03", "Cl105": "Si81 2.03"}, "bader_charges_e": {"Si81": 3.18, "Cl105": -0.76}, "gap_eV": {"r²SCAN+rVV10": 7.33, "HSE06-D3(BJ)": 8.4}, "band_edges_from_the_vacuum_eV": {"r²SCAN+rVV10": {"highest_filled": -8.23, "lowest_empty": -0.9}, "HSE06-D3(BJ)": {"highest_filled": -9.02, "lowest_empty": -0.61}}, "dipole_e_Å": -0.05}, {"state": "the leaving gas", "is": "a molecule of H₂", "lengths_Å": {"H101–H106": 0.74}, "stiff_vibrations_per_cm": [4375], "bonded_neighbours_Å": {"H101": "H106 0.74", "H106": "H101 0.74"}, "bader_charges_e": {"H101": -0.03, "H106": 0.03}, "homo_lumo_gap_eV": {"r²SCAN+rVV10": 10.86, "HSE06-D3(BJ)": 11.46}}]}, "structures": {"about": "Positions in Å of the reacting groups and the atoms that hold them, with the vacuum along +z. The minima and saddles are r²SCAN+rVV10's. The slab is periodic in its plane, so two bonded atoms may be printed a cell apart.", "the path's start": "O57 5.32 11.04 11.72; O78 3.83 13.07 12.40; Si81 5.16 12.24 12.80; O85 6.45 13.21 12.83; H101 4.99 11.69 14.16; Cl105 3.20 9.37 15.77; H106 3.87 10.23 15.10", "the saddle": "O57 5.44 11.19 11.74; O78 3.86 13.15 12.42; Si81 5.20 12.36 12.82; O85 6.54 13.26 12.84; H101 5.15 12.81 14.41; Cl105 4.25 10.44 14.34; H106 4.82 11.95 14.55", "the path's end": "O57 5.34 11.08 11.70; O78 3.87 13.12 12.39; Si81 5.17 12.26 12.78; O85 6.47 13.20 12.84; H101 4.61 15.25 14.59; Cl105 4.89 11.45 14.62; H106 5.11 14.92 15.03"}, "run_times": ["search for the step's paths with the learned potential PET-MAD and D3(BJ) (106 atoms): 1,268 s on 16 vCPUs (AMD EPYC).", "starts for a second search with the learned potential PET-MAD and D3(BJ) (106 atoms): 309 s on 8 vCPUs (AMD EPYC).", "searches for saddles and their ends with a learned potential, and not DFT (106 atoms): 46 s on one shared H100.", "single points on a second search's paths with the learned potential PET-MAD and D3(BJ) (106 atoms): 58 s on 4 vCPUs (AMD EPYC).", "search for the lowest product with the learned potential PET-MAD and D3(BJ) (106 atoms): 184 s on 16 vCPUs (Intel Xeon).", "first guesses at the step's saddles with the learned potential PET-MAD and D3(BJ) (106 atoms): 253 s on 16 vCPUs (AMD EPYC).", "relaxations with a learned potential, and not DFT (104 atoms): 16 s on one shared H100.", "checks of the proposed structures with the learned potential PET-MAD and D3(BJ) (106 atoms): 27 s on 8 vCPUs (AMD EPYC).", "single points of a molecule or a capped cluster in HSE06-D3(BJ), ωB97M-V, r²SCAN+rVV10, in a triple-zeta basis, in PySCF, 7 runs (2 to 10 atoms): 6 to 159 s each on 8 vCPUs (AMD EPYC, Intel Xeon).", "CCSD(T) of a molecule or a capped cluster in a triple-zeta basis, with MP2 in a quadruple-zeta one, in PySCF, 7 runs (2 to 10 atoms): 4 to 59 s each on 8 vCPUs (AMD EPYC, Intel Xeon)."]}